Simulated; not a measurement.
{"formula": "Rh2TaIn", "space_group": "Pmmm", "property": "plasma frequency and Fermi velocity", "method": {"name": "r²SCAN", "program": "The DFT code and BoltzTraP2 26.3.1", "known_error": "In our tests on 28 metals, its plasma frequencies missed the measured ones by 13% in the median and were mostly too high, most of all in the magnets Fe and FeSn, at 1.7 and 2.6 times the measured."}, "notes": ["BoltzTraP2 interpolated the bands from 504 irreducible k-points. The sums over the Fermi surface are at 300 K, without spin–orbit coupling. The plasma frequency is Drude's, unscreened. All electrons are taken to have one mean free path λ, which isn't calculated. Correlations that make electrons heavier are left out."], "values": {"plasma_frequency_eV": 5.04, "rms_fermi_velocity_1e5_m_per_s": 5.07, "resistivity_times_mean_free_path_1e-16_ohm_m2": 10.3, "lowest_plasma_frequency_eV": 3.27, "highest_plasma_frequency_eV": 5.85, "resistivity_times_mean_free_path_along_best_axis_1e-16_ohm_m2": 7.54, "resistivity_times_mean_free_path_along_worst_axis_1e-16_ohm_m2": 24.0}, "structure": {"cell": {"a": 2.948, "b": 3.617, "c": 6.068}, "sites": [["Rh", "2q", 0, 0, 0.2359], ["Ta", "1f", 0.5, 0.5, 0], ["In", "1h", 0.5, 0.5, 0.5]], "relaxed_in": "r²SCAN", "starting_structure": "a calculated one from the Alexandria database"}, "ground_state": {"method": "r²SCAN", "program": "dft", "energy_above_hull_meV_per_atom": 15, "magnetic_order": "none"}, "notes_on_the_results": {"notes": ["The plasma frequency is 5.85 eV along a, 5.60 along b and 3.27 along c, with a root mean square of 5.04. On their own k-mesh, these sums have 0.61 states per eV and atom at the Fermi level.", "The resistivity times λ is 7.54 × 10⁻¹⁶ Ω m² along a, 8.53 along b and 24.0 along c, with a harmonic mean of 10.3."]}, "run_times": {"this_property": ["r²SCAN single point with band energies, 3 runs (4 atoms, 700 k-points): from 12 s (bands at 210 k-points) to 16 s (bands at 504 k-points) on 4 vCPUs (Intel Xeon), summing to 40 s.", "BoltzTraP2, band interpolation and Boltzmann transport, 2 runs (4 atoms, 5 bands): 8 s (210 irreducible k-points) and 9 s (504 irreducible k-points) on 4 vCPUs (Intel Xeon).", "Together these used 3.8 vCPU-minutes."]}}